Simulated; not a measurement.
{"formula": "YCoZn", "space_group": "Amm2", "property": "magnetic ground state among collinear orders", "method": {"name": "r²SCAN", "program": "dft", "known_error": "On metals of V to Ni other than oxides and halides in our tests, it told rightly whether a magnet has a net moment or is an antiferromagnet in 82 of 96, made strong magnets' net moments 14% too large on average, and gave moments to 13 of 22 that have no magnetic order. Its competing phases and elements may have used any of our builds. Put on one zero, their energies agreed within 0.13 meV per atom in nine of ten, but about one magnetic run in fifty ended in another state."}, "notes": ["The moments are spins alone, and a site's is that within a sphere whose radius is about 0.4 of its atom's shortest bond.", "A label such as Y2 counts that element's sites, in the structure's order.", "Moments that are too large can reverse the polarisation's sign, as they do in iron.", "r²SCAN puts the magnetic metals Cr, Fe and Co too low in energy beside many of their compounds, so one that has been made can seem unstable, most of all where that element is among its competing phases.", "In our tests r²SCAN made most magnetic metals' net moments too large, a few by over half. A weak moment can be several times too large, and even a large one may not be real."], "caution": "Some of these results are doubtful; see the notes after them.", "values": {"magnetic_order": "ferrimagnetic", "kind_of_order_is_decided_in_this_method": false, "net_moment_μB_per_formula_unit": 0.09, "magnetisation_T": 0.02, "site_moments_μB": {"Y2": -0.14, "Y1": -0.1, "Co1": -1.55, "Co2": 1.43}, "spin_polarisation_at_fermi_level_percent": -18, "list_of_orders": [{"order": "spins opposed in none of the Co–Co pairs at 3.80 Å, 2/3 at 4.03 Å and 2/3 at 4.46 Å", "energy_meV_per_magnetic_atom": -2.3}, {"order": "the ground state's order (spins opposed in none of the Co–Co pairs at 3.80 Å, none at 4.03 Å and all at 4.46 Å)", "energy_meV_per_magnetic_atom": 0}, {"order": "spins opposed in none of the Co–Co pairs at 3.80 Å, 2/3 at 4.03 Å and 1/3 at 4.46 Å", "energy_meV_per_magnetic_atom": 12.5}, {"order": "spins opposed in none of the Co–Co pairs at 3.80 Å, all at 4.03 Å and half at 4.46 Å (1.1 μB on Co)", "energy_meV_per_magnetic_atom": 36}, {"order": "spins opposed in all of the Co–Co pairs at 3.80 Å, 1/3 at 4.03 Å and half at 4.46 Å", "energy_meV_per_magnetic_atom": 72}]}, "structure": {"cell": {"a": 3.749, "b": 12.241, "c": 7.086}, "sites": [["Y", "2a", 0, 0, 0], ["Y", "4d", 0, 0.2132, 0.4037], ["Co", "2a", 0, 0, 0.6001], ["Co", "4e", 0.5, 0.1587, 0.1165], ["Zn", "2b", 0.5, 0, 0.3596], ["Zn", "4e", 0.5, 0.1226, 0.7162]], "relaxed_in": "r²SCAN", "starting_structure": "a calculated one from the Open Quantum Materials Database"}, "ground_state": {"method": "r²SCAN", "program": "dft", "energy_above_hull_meV_per_atom": 146}, "notes_on_the_results": {"notes": ["Another order lies about as low in the rougher runs, and the net moment is small, so the kind of order isn't decided.", "By their coarse meshes of k-points, the list's energies can be several meV off.", "The polarisation is averaged over about 0.1 eV, and is negative since it favours the minority spin.", "The crystal's relaxation began in space group P-62m with 9 atoms in the primitive cell, and didn't keep that symmetry.", "Another structure of this formula, one built by analogy with a form of YRhZn, in space group Pnma, lies 17 meV per atom below the crystal.", "Spins are parallel out to 4.19 Å, and opposed in all of the Co1–Co2 pairs at 4.36 Å and in all at 4.55 Å.", "This is the lowest state found from ten collinear starts. The list's distances and energies, per Co, are from rougher runs with fewer k-points, on the structure to which parallel spins first relaxed. With the two compared states relaxed and with the full k-points, none of them lies lower. Some spins of a parallel start turned over by themselves, so there is no relaxed parallel state to compare with. The list leaves out further states, from +74 up.", "The state that parallel spins led to gains 14.5 meV per Co by a distortion that changes the crystal's symmetry, to which an opposed order led."]}}